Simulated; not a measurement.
{"formula": "Y3Zn2Al9", "space_group": "Immm", "property": "Bader charges", "method": {"name": "r²SCAN, with Bader's analysis of the density", "program": "our DFT code", "known_error": "In our tests on over 100 crystals, our DFT code's and VASP's mean charges of an element differed by 0.01 e in the median, and by about 0.3 e at most, in perchlorates, where our DFT code's match a calculation with all the electrons."}, "notes": ["Sites are numbered by element in the order of the structure's list, and are given only where an element's atoms differ by 0.05 e or more.", "A Bader charge is not an oxidation state: in a salt it's usually smaller, and in an alloy it also counts how the atoms share the space.", "Our own script averages the atoms' charges, and gives any maximum of the density on a bond between two like atoms of a non-metal or metalloid to those atoms.", "Electrons between the atoms, as in an electride, count as an atom's unless the density has a maximum there."], "values": {"mean_charges_e": {"Y": 1.49, "Zn": -1.06, "Al": -0.26}, "charges_of_unlike_sites_e": {"Al1": -0.2, "Al2": -0.15, "Al3": -0.38}, "mean_basin_volumes_Å3": {"Y": 16.6, "Zn": 20.5, "Al": 19.3}}, "structure": {"cell": {"a": 4.259, "b": 10.035, "c": 12.363}, "sites": [["Y", "2a", 0, 0, 0], ["Y", "4i", 0, 0, 0.315], ["Zn", "4h", 0, 0.2084, 0.5], ["Al", "2d", 0.5, 0, 0.5], ["Al", "8l", 0, 0.2773, 0.1359], ["Al", "8l", 0, 0.3716, 0.3404]], "relaxed_in": "r²SCAN", "starting_structure": "a calculated one from the Alexandria database"}, "ground_state": {"method": "r²SCAN", "program": "our DFT code", "energy_above_hull_meV_per_atom": 39, "magnetic_order": "none"}, "run_times": {"this_property": ["Our DFT code, r²SCAN single point with Bader charges (14 atoms, 375 k-points): 19 s on 16 vCPUs (AMD EPYC)."]}}